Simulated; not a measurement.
{"formula": "C19H11BrN2O3", "space_group": "P-1", "property": "effective masses", "method": {"name": "r²SCAN+rVV10 without spin–orbit coupling or phonons, as the bare bands' conductivity masses, averaged over each edge's carriers at 300 K", "program": "The DFT code and BoltzTraP2 26.3.1"}, "notes": ["A carrier's mass is the harmonic mean over directions.", "The distance to the next band is the least at one k-point, among the states within 0.1 eV of the edge.", "A density-of-states mass gives the effective density of states at 300 K, and can lie under the conductivity mass where a band isn't parabolic.", "Values are capped at 50 mₑ. A heavier mass is only rough, and the interpolation's noise can make it far too light.", "Coordinates of k are in the reciprocal axes of the conventional cell.", "The remaining notes are on the crystal's structure and ground state.", "In a crystal of molecules, the gap in r²SCAN+rVV10 was typically 35 to 45% narrower than by G₀W₀ in our tests."], "structure": {"cell": {"a": 7.794, "b": 10.825, "c": 11.218, "alpha": 114.68, "beta": 104.76, "gamma": 98.27}, "sites": [["C", "2i", 0.0397, 0.3197, 0.304], ["C", "2i", 0.0431, 0.9662, 0.7688], ["C", "2i", 0.0457, 0.3224, 0.637], ["C", "2i", 0.0673, 0.4654, 0.3377], ["C", "2i", 0.0706, 0.4707, 0.6554], ["C", "2i", 0.0649, 0.3553, 0.8782], ["C", "2i", 0.1347, 0.1071, 0.253], ["C", "2i", 0.1372, 0.7552, 0.7178], ["C", "2i", 0.1455, 0.3264, 0.7755], ["C", "2i", 0.1595, 0.7503, 0.4178], ["C", "2i", 0.1769, 0.2492, 0.2895], ["C", "2i", 0.1546, 0.3572, 1.0031], ["C", "2i", 0.1801, 0.8983, 0.7548], ["C", "2i", 0.2223, 0.8959, 0.4665], ["C", "2i", 0.2454, 0.5489, 0.6679], ["C", "2i", 0.2898, 0.6772, 0.411], ["C", "2i", 0.3172, 0.2997, 0.7997], ["C", "2i", 0.3259, 0.3301, 0.0284], ["C", "2i", 0.4035, 0.3015, 0.925], ["H", "2i", 0.0702, 0.6263, 0.1402], ["H", "2i", 0.0739, 0.0771, 0.7955], ["H", "2i", 0.1076, 0.2646, 0.5611], ["H", "2i", 0.0892, 0.3778, 0.0812], ["H", "2i", 0.2402, 0.0521, 0.2431], ["H", "2i", 0.3145, 0.3082, 0.3087], ["H", "2i", 0.3177, 0.9535, 0.7699], ["H", "2i", 0.3804, 0.2743, 0.7205], ["H", "2i", 0.3956, 0.331, 0.1255], ["H", "2i", 0.4547, 0.3442, 0.5706], ["H", "2i", 0.466, 0.1713, 0.5247], ["O", "2i", 0.2413, 0.5335, 0.3604], ["O", "2i", 0.2715, 0.6888, 0.6993], ["O", "2i", 0.3748, 0.5012, 0.6505], ["N", "2i", 0.2793, 0.0169, 0.507], ["N", "2i", 0.4717, 0.7276, 0.4508], ["Br", "2i", 0.366, 0.7432, 0.0482]], "relaxed_in": "r²SCAN+rVV10", "starting_structure": "a measured one from the Crystallography Open Database"}, "values": {"electron_mass_mₑ": 11, "electron_masses_by_direction_mₑ": {"at 8° from b": 4.8, "at 6° from the normal to the ab plane": 18, "at 15° from a": 45}, "electron_density_of_states_mass_mₑ": 6.9, "effective_density_of_conduction_states_at_300_K_per_cm3": 4.6e+20, "conduction_bottom_at": "Γ", "distance_to_the_next_conduction_band_eV": 0.32, "hole_mass_mₑ": 16, "hole_masses_by_direction_mₑ": {"at 2° from a": 5.6, "at 8° from [01−1]": "over 50", "at 19° from [111]": "over 50"}, "hole_density_of_states_mass_mₑ": 9.3, "effective_density_of_valence_states_at_300_K_per_cm3": 7.2e+20, "valence_top_at": "zone-boundary point k = (0, 0, 0.5)", "distance_to_the_next_valence_band_eV": 0.05}, "ground_state": {"method": "r²SCAN+rVV10", "program": "dft", "energy_above_hull_meV_per_atom": 298, "magnetic_order": "none"}, "notes_on_the_results": {"notes": ["Holes, whose edge lies at the zone-boundary point k = (0, 0, 0.5): 5.62 mₑ at 2° from a, 110 at 8° from [01−1] and 200 at 19° from [111], with a harmonic mean of 15.6. Their density-of-states mass, with all bands and valleys, is 9.33 mₑ. At the edge's own wavevector, the next band lies 0.06 eV lower. Among the states within 0.1 eV of the edge, that vertical distance falls to about 0.05 eV.", "The remaining notes are on the crystal's structure and ground state.", "Its volume ends 8% smaller than in the measured structure from which it began. The calculation leaves out thermal and zero-point expansion."], "on_the_method": {"known_error": "We have no test on crystals of molecules or on bands as narrow as its electrons' and holes', whose masses depend strongly on the functional, and whose real carriers often hop as small polarons."}}, "run_times": {"this_property": ["r²SCAN+rVV10 single point with band energies, 4 runs (72 atoms, 12 k-points): from 31 s (bands at 42 k-points) to 3.6 min (bands at 320 k-points) on 16 vCPUs (Intel Xeon), summing to 8.0 min.", "BoltzTraP2, band interpolation and Boltzmann transport (72 atoms, 4 bands, 284 irreducible k-points): 2 s on 4 vCPUs (Intel Xeon).", "Together these used 2.1 vCPU-hours."]}}